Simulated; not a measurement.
{"formula": "LiYb4AuO8", "space_group": "Cmmm", "property": "Mössbauer parameters", "of": {"nucleus": "197Au"}, "method": {"name": "r²SCAN", "program": "dft", "known_error": "Those of linear gold(I) were 11 to 38% too small, and those of square-planar gold(III) up to 1.9 mm/s off, most of all where the measured one is near zero. These runs use the DFT code's usual PAW data, as the ground state did."}, "notes": ["The hyperfine field rests on the calculated magnetic order, leaves out its orbital and dipolar parts, which can be as large, and isn't given as a value. It has hardly been tested at this nucleus, and may be several times off.", "Spin–orbit coupling is left out, which can move the gradients at and beside Yb and Au. In our tests it moved some heavy elements' by next to nothing, and Bi's in Bi₂Se₃ by over half.", "The gradients are those of the magnetic state, whose order, uneven filling of the orbitals or slight distortion can give a site a gradient or an asymmetry that the structure's symmetry forbids.", "The line was fitted to shifts from −1.47 to +2.45 mm/s, so one outside that range may be further off.", "The remaining notes are on the crystal's structure and ground state.", "r²SCAN binds trivalent Yb too weakly, by about 0.6 eV for each Yb atom beyond its usual error, and divalent YbCl₂ by 0.4, in our tests against measurement. It also puts Yb's filled 4f levels too high, which narrows the gap of a compound of divalent Yb or closes it.", "Beside the open 4f shell of trivalent Ce, Eu or Yb, the gap in r²SCAN usually opens at the 4f levels, and was 4 to 8 times too narrow in our tests on five oxides.", "r²SCAN can choose the wrong magnetic order, or give one to a crystal that really has none."], "caution": "The crystal's structure or ground state is in some doubt; see the notes after the results.", "structure": {"cell": {"a": 5.447, "b": 11.378, "c": 5.446}, "sites": [["Li", "2a", 0, 0, 0], ["Yb", "4i", 0, 0.3485, 0], ["Yb", "4j", 0, 0.1517, 0.5], ["Au", "2c", 0.5, 0, 0.5], ["O", "8m", 0.25, 0.25, 0.2498], ["O", "8o", 0.2452, 0, 0.2452]], "relaxed_in": "r²SCAN", "starting_structure": "a guess, made by putting other elements into another crystal's structure, and relaxing or resizing it with learned potentials"}, "values": {"sites": {"Au": {"isomer_shift_mm_per_s": null, "quadrupole_splitting_mm_per_s": 3.18, "Vzz_1e21_V_per_m2": 30.0, "asymmetry": 0, "Vzz_axis": "along b", "contact_hyperfine_field_T": null}}}, "ground_state": {"method": "r²SCAN", "program": "dft", "energy_above_hull_meV_per_atom": 72, "magnetic_order": "antiferromagnetic"}, "notes_on_the_results": {"notes": ["The parameters are for atoms at rest. Velocities are for the γ ray of 77.3 keV. The splitting has the sign of eQVzz, for the ground level's tabulated quadrupole moment Q of +547 mb (Stone, IAEA, INDC(NDS)-0833, 2021).", "At Au the isomer shift comes out as +2.71 mm/s.", "At Au the calculation gives a contact hyperfine field of zero.", "By Löwdin's projections in the DFT code, Au's d orbitals hold 8.97 electrons, and dxy + dx²−y² − (dxz + dyz)/2 − dz² is −0.63, with z along the axis of Vzz. These counts move charge from anions to cations, so they compare only between sites with like neighbours, and to about 0.03 electron. A positive imbalance makes Vzz more positive, but uneven p orbitals, which aren't counted, often outweigh it.", "The isomer shift is against a source in Pt, from the density at the nucleus by a straight line that is fitted to the measured shifts of 12 sites. It misses those by nearly a fifth of their range, so the shift isn't given as a value.", "The remaining notes are on the crystal's structure and ground state.", "The ground state's band edges weren't searched for again with spin–orbit coupling, so its gap with that may be too wide."]}, "run_times": {"this_property": ["r²SCAN single point with electric field gradients (28 atoms, 128 k-points, spin-polarised): 2.8 min on 4 vCPUs (Intel Xeon).", "r²SCAN single point (28 atoms, 128 k-points, spin-polarised): 66 s on 16 vCPUs (Intel Xeon).", "Together these used 29 vCPU-minutes."]}}